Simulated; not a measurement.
{"material": "amorphous Ti₀.₆Si₀.₄O₂ on monolayer MoSe₂", "family": "amorphous insulators on monolayer channels", "design": {"channel": "MoSe2", "host": "Ti", "guest": "Si", "share": 0.4, "nitrogen": 0}, "what": "one cell of amorphous Ti₀.₆Si₀.₄O₂", "formula": "Ti21O70Si14", "method": "Quenched from the melt with the learned potential PET-MAD, which also gave the vibrations, and relaxed with its cell in r²SCAN (our DFT code). The gap with vibrations is from one snapshot, so its difference from the gap at rest is noisy. A gap is at Γ. It passes over one filled level for every 20 anions, and up to as many empty ones that are spread over fewer than ten atoms. The optical permittivity is from r²SCAN in VASP.", "check_against_measurements": {"summary": "This method failed its check, against 20 barriers for holes by photoemission on MoS₂ and WS₂ of one or more layers. A change of insulator was 1.31 eV off (root mean square), where 0.5 was allowed and predicting no change gives 1.28. The values were 1.0 eV off, and the worst, one each of TiO₂ and ZnO, 2.5 eV. Three changes of channel on silica were 0.95 eV off, against 0.57. Six conduction edges by internal photoemission were from 0.4 eV too low to 1.4 eV too high. These figures are from before hydrogen was tethered to the anions in the melt. The channel's gap, which the barrier for electrons subtracts, is unchecked, as are the density, the permittivity and the bonds.", "properties": {}}, "caveats": ["By our own rule, a cell is partly crystallised if its cations' strongest Bragg peak is over half a perfect crystal's. Glassy ones have 0.15 to 0.4 of it, and some lie between.", "The hybrid's gaps of these glasses can miss those of real films by about 2 eV either way. Silica's is 9.9 eV against a measured 8.9 (Afanas'ev and Stesmans, 2000)."], "quench_ps": 13.8, "partly_crystallised": false, "density_g_cm3": 2.5, "optical_permittivity_zz": 3.046, "gap_ev": {"r2scan": 3.782, "hse06": 5.032, "dielectric_dependent_pbe0": 6.604, "dielectric_dependent_pbe0_with_vibrations": 6.548}, "cations": {"Si": {"anions_around": 4.0, "median_bond_angstrom": 1.622}, "Ti": {"anions_around": 4.524, "median_bond_angstrom": 1.824}}, "largest_force_left_ev_angstrom": 0.016, "structure_from_learned_potential": {"lattice_angstrom": [[11.837, 0.0, 0.0], [0.0, 11.837, 0.0], [0.0, 0.0, 11.837]], "sites_fractional": [["Ti", 0.7247, 0.1537, 0.5455], ["O", 0.7134, 0.4494, 0.2323], ["Ti", 0.255, 0.2549, 0.6091], ["Ti", 0.2339, 0.4932, 0.883], ["Si", 0.6174, 0.5213, 0.2964], ["O", 0.2725, 0.4023, 0.5713], ["O", 0.1224, 0.6231, 0.2149], ["Ti", 0.3358, 0.9914, 0.6399], ["Ti", 0.5586, 0.2851, 0.7133], ["O", 0.5568, 0.6846, 0.629], ["Ti", 0.0739, 0.9217, 0.6464], ["O", 0.1959, 0.0167, 0.722], ["O", 0.5027, 0.4531, 0.2672], ["O", 0.6429, 0.8676, 0.8016], ["O", 0.8605, 0.9538, 0.004], ["O", 0.6084, 0.6506, 0.2501], ["O", 0.9877, 0.0388, 0.7377], ["Si", 0.3748, 0.2459, 0.8863], ["O", 0.2983, 0.8964, 0.9627], ["O", 0.4173, 0.9612, 0.7777], ["O", 0.3499, 0.1328, 0.5825], ["Ti", 0.9167, 0.3633, 0.9596], ["O", 0.9424, 0.8478, 0.6205], ["Si", 0.8043, 0.8318, 0.0358], ["Si", 0.3713, 0.9929, 0.9019], ["O", 0.1387, 0.21, 0.5216], ["Ti", 0.8951, 0.7818, 0.4928], ["O", 0.403, 0.2893, 0.761], ["O", 0.3011, 0.4927, 0.1855], ["O", 0.8828, 0.8968, 0.3925], ["O", 0.3589, 0.6909, 0.6893], ["O", 0.3424, 0.5285, 0.4031], ["O", 0.8374, 0.4573, 0.8647], ["O", 0.6657, 0.8437, 0.038], ["Si", 0.1068, 0.1078, 0.435], ["O", 0.1189, 0.1525, 0.9578], ["O", 0.4786, 0.7683, 0.4171], ["Ti", 0.3991, 0.8046, 0.0463], ["Si", 0.2294, 0.5978, 0.1346], ["O", 0.7715, 0.1544, 0.4006], ["O", 0.2066, 0.6203, 0.554], ["O", 0.5706, 0.1351, 0.7586], ["Si", 0.2198, 0.6749, 0.6793], ["Si", 0.8878, 0.138, 0.754], ["O", 0.9715, 0.2309, 0.8102], ["Ti", 0.2884, 0.1952, 0.2485], ["O", 0.8058, 0.7348, 0.9391], ["O", 0.4795, 0.2436, 0.9737], ["Si", 0.8447, 0.4177, 0.2178], ["O", 0.6143, 0.2584, 0.5728], ["O", 0.0946, 0.9917, 0.509], ["O", 0.6646, 0.8971, 0.3007], ["O", 0.6928, 0.017, 0.6037], ["Ti", 0.1083, 0.1371, 0.8056], ["Ti", 0.5163, 0.1263, 0.0672], ["O", 0.6663, 0.1186, 0.0717], ["O", 0.8434, 0.186, 0.6351], ["O", 0.1768, 0.579, 0.7697], ["O", 0.075, 0.3725, 0.9714], ["O", 0.1941, 0.2509, 0.1392], ["Ti", 0.4838, 0.5856, 0.7536], ["O", 0.3189, 0.1197, 0.8899], ["O", 0.8488, 0.81, 0.1644], ["O", 0.3765, 0.5254, 0.8587], ["Ti", 0.7999, 0.0952, 0.9978], ["Si", 0.7227, 0.4832, 0.7948], ["O", 0.658, 0.3606, 0.8003], ["O", 0.8493, 0.0658, 0.2152], ["O", 0.512, 0.4693, 0.6749], ["O", 0.2089, 0.1025, 0.3419], ["O", 0.498, 0.9263, 0.5996], ["Ti", 0.0403, 0.5769, 0.3365], ["O", 0.191, 0.5629, 0.0081], ["Si", 0.2371, 0.5049, 0.4886], ["Si", 0.1597, 0.272, 0.01], ["O", 0.7642, 0.7051, 0.511], ["Si", 0.8726, 0.1651, 0.3087], ["O", 0.8707, 0.2886, 0.2534], ["Ti", 0.4413, 0.7871, 0.5621], ["O", 0.9155, 0.5023, 0.2979], ["O", 0.1472, 0.7896, 0.6912], ["O", 0.8827, 0.4369, 0.0884], ["Ti", 0.8101, 0.9209, 0.2648], ["O", 0.274, 0.3262, 0.9423], ["O", 0.4161, 0.1372, 0.1862], ["Ti", 0.592, 0.9862, 0.7166], ["O", 0.492, 0.7357, 0.9455], ["O", 0.4654, 0.8511, 0.1772], ["O", 0.8761, 0.2255, 0.0135], ["O", 0.4799, 0.0013, 0.9869], ["O", 0.1273, 0.4758, 0.4118], ["O", 0.7896, 0.1, 0.8409], ["O", 0.7513, 0.5177, 0.6645], ["Si", 0.3707, 0.4498, 0.2945], ["O", 0.9926, 0.1412, 0.3694], ["O", 0.3049, 0.8706, 0.5546], ["Ti", 0.5548, 0.7917, 0.2838], ["O", 0.308, 0.7066, 0.117], ["O", 0.333, 0.3203, 0.3224], ["O", 0.1829, 0.2538, 0.7446], ["Ti", 0.6474, 0.757, 0.9071], ["O", 0.636, 0.5223, 0.4323], ["O", 0.6351, 0.588, 0.8374], ["Ti", 0.6702, 0.5975, 0.5611], ["O", 0.9986, 0.6888, 0.4299]]}, "structure_after_r2scan": {"lattice_angstrom": [[12.266, 0.524, 0.207], [0.524, 11.344, 0.092], [0.207, 0.092, 12.049]], "sites_fractional": [["Ti", 0.7324, 0.1655, 0.5577], ["O", 0.7159, 0.4359, 0.2617], ["Ti", 0.2248, 0.2618, 0.5949], ["Ti", 0.2813, 0.49, 0.8661], ["Si", 0.6113, 0.5167, 0.3086], ["O", 0.2654, 0.4049, 0.5532], ["O", 0.1253, 0.5994, 0.1918], ["Ti", 0.3338, 0.0032, 0.6514], ["Ti", 0.5501, 0.303, 0.7223], ["O", 0.5722, 0.697, 0.6277], ["Ti", 0.0745, 0.921, 0.6463], ["O", 0.1929, 0.0243, 0.7187], ["O", 0.5058, 0.4477, 0.2792], ["O", 0.642, 0.8696, 0.8056], ["O", 0.8532, 0.9404, 0.0111], ["O", 0.6037, 0.6472, 0.2491], ["O", 0.9904, 0.041, 0.7394], ["Si", 0.3712, 0.2496, 0.8996], ["O", 0.3062, 0.9064, 0.97], ["O", 0.4169, 0.9412, 0.7761], ["O", 0.3402, 0.1514, 0.591], ["Ti", 0.9059, 0.3573, 0.9713], ["O", 0.9592, 0.8405, 0.6113], ["Si", 0.7966, 0.8192, 0.046], ["Si", 0.382, 0.9892, 0.8986], ["O", 0.1201, 0.2128, 0.509], ["Ti", 0.9004, 0.7804, 0.4909], ["O", 0.3976, 0.3354, 0.7968], ["O", 0.3212, 0.4778, 0.1653], ["O", 0.8444, 0.9009, 0.4065], ["O", 0.3716, 0.6938, 0.6687], ["O", 0.3262, 0.5318, 0.379], ["O", 0.8287, 0.4472, 0.8653], ["O", 0.6624, 0.8457, 0.0464], ["Si", 0.1078, 0.1, 0.4291], ["O", 0.13, 0.1484, 0.9496], ["O", 0.4856, 0.7802, 0.4133], ["Ti", 0.3937, 0.7972, 0.0518], ["Si", 0.236, 0.5816, 0.1146], ["O", 0.7856, 0.1703, 0.4155], ["O", 0.2125, 0.6356, 0.542], ["O", 0.5461, 0.1403, 0.7616], ["Si", 0.2391, 0.675, 0.6662], ["Si", 0.887, 0.1444, 0.762], ["O", 0.9626, 0.2354, 0.8209], ["Ti", 0.2922, 0.1812, 0.2472], ["O", 0.8002, 0.7199, 0.9503], ["O", 0.4617, 0.24, 0.9935], ["Si", 0.8424, 0.4169, 0.2225], ["O", 0.6158, 0.2717, 0.587], ["O", 0.1033, 0.9844, 0.5106], ["O", 0.6474, 0.9099, 0.2873], ["O", 0.7001, 0.0239, 0.6142], ["Ti", 0.1046, 0.1463, 0.8025], ["Ti", 0.5156, 0.1105, 0.0715], ["O", 0.6609, 0.1156, 0.0724], ["O", 0.8419, 0.1977, 0.6463], ["O", 0.2154, 0.5659, 0.7511], ["O", 0.0521, 0.3628, 0.0038], ["O", 0.1986, 0.2324, 0.1379], ["Ti", 0.4949, 0.6041, 0.7505], ["O", 0.3307, 0.1231, 0.8718], ["O", 0.8361, 0.7957, 0.1736], ["O", 0.4011, 0.5629, 0.8668], ["Ti", 0.7924, 0.0913, 0.9976], ["Si", 0.7207, 0.4738, 0.7952], ["O", 0.6529, 0.3545, 0.808], ["O", 0.8394, 0.0616, 0.2286], ["O", 0.5129, 0.4752, 0.6793], ["O", 0.2143, 0.0929, 0.3439], ["O", 0.5059, 0.9418, 0.5948], ["Ti", 0.0362, 0.578, 0.3127], ["O", 0.209, 0.5502, 0.9884], ["Si", 0.23, 0.5152, 0.4718], ["Si", 0.1541, 0.2666, 0.0162], ["O", 0.7879, 0.6875, 0.5157], ["Si", 0.8775, 0.1584, 0.3153], ["O", 0.8882, 0.2834, 0.2537], ["Ti", 0.455, 0.8017, 0.557], ["O", 0.9152, 0.5062, 0.2853], ["O", 0.1617, 0.7925, 0.6971], ["O", 0.8512, 0.4398, 0.0904], ["Ti", 0.7931, 0.917, 0.2698], ["O", 0.2589, 0.3258, 0.9485], ["O", 0.4176, 0.1079, 0.1903], ["Ti", 0.5898, 0.9905, 0.7123], ["O", 0.5017, 0.7399, 0.957], ["O", 0.45, 0.8498, 0.1775], ["O", 0.8693, 0.214, 0.0223], ["O", 0.4877, 0.999, 0.9743], ["O", 0.1199, 0.4896, 0.4091], ["O", 0.7907, 0.1032, 0.8442], ["O", 0.7471, 0.4978, 0.6633], ["Si", 0.3752, 0.4414, 0.2833], ["O", 0.997, 0.1152, 0.3613], ["O", 0.318, 0.8886, 0.5572], ["Ti", 0.55, 0.7991, 0.2758], ["O", 0.2991, 0.6999, 0.1089], ["O", 0.3395, 0.3092, 0.3125], ["O", 0.167, 0.268, 0.7369], ["Ti", 0.6488, 0.7582, 0.9158], ["O", 0.6251, 0.5313, 0.4413], ["O", 0.6374, 0.5922, 0.8325], ["Ti", 0.6823, 0.5967, 0.5602], ["O", 0.9992, 0.708, 0.3944]]}, "run_times": ["r²SCAN and HSE06 on the channel in our DFT code, 2 runs (3 to 12 atoms): 10 to 58 s each on 16 vCPUs (AMD EPYC).", "melt, quench and vibrations of the glass with PET-MAD, 6 runs (105 atoms): 3,016 to 3,149 s each on 4 vCPUs (AMD EPYC).", "r²SCAN relaxation of the glass in our DFT code, 6 runs (105 atoms): 225 to 812 s each on 16 vCPUs (AMD EPYC, Intel Xeon).", "levels of the glass in our DFT code, once with HSE06 and twice with dielectric-dependent PBE0, 6 runs (105 atoms): 251 to 456 s each on 16 vCPUs (AMD EPYC, Intel Xeon).", "melt and quench of the film with PET-MAD, 16 runs (141 atoms): 1,020 to 3,281 s each on 4 vCPUs (AMD EPYC, Intel Xeon).", "relaxation of the sheet on the film with PET-MAD and D3, 16 runs (177 atoms): 425 to 999 s each on 4 vCPUs (AMD EPYC).", "r²SCAN+rVV10 relaxation of the stack in our DFT code, 16 runs (177 atoms): 89 to 363 s each on 16 vCPUs (AMD EPYC, Intel Xeon)."]}